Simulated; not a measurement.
{"material": "amorphous Mg₀.₉Hf₀.₁O₁.₁ on Ge", "family": "amorphous insulators on silicon, germanium and other cubic channels", "design": {"channel": "Ge", "host": "Mg", "guest": "Hf", "share": 0.1, "nitrogen": 0}, "what": "one cell of amorphous Mg₀.₉Hf₀.₁O₁.₁", "formula": "Hf6Mg54O66", "method": "Quenched from the melt with the learned potential PET-MAD, which also gave the vibrations, and relaxed with its cell in r²SCAN (our DFT code). The gap with vibrations is from one snapshot, so its difference from the gap at rest is noisy. A gap is at Γ. It passes over one filled level for every 20 anions, and up to as many empty ones that are spread over fewer than ten atoms. The optical permittivity is from r²SCAN in VASP.", "check_against_measurements": {"summary": "This method failed its check, against internal photoemission from one group on 12 channels and photoemission from seven groups on silicon. Between channels, a change in the insulator's conduction edge over the channel's valence edge was 0.68 eV off (root mean square), where 0.5 was allowed and predicting no change gives 0.70. A change of insulator was 0.69 eV off for electrons, against 0.64, and 0.87 for holes, against 0.92. Without silica, both were about twice as far off as predicting no change. Against internal photoemission, the conduction edges of insulators other than silica lay 0.5 eV too low on silicon, on average, and 0.5 eV too high on germanium. Barriers for holes were 0.7 eV too high on average, and Al₂O₃'s and HfO₂'s on silicon 0.9 to 2.3 eV too high. Nine of the alloy channels weren't compared, SiGe among them. The channel's gap, which the barrier for electrons subtracts, is unchecked, as are the density, the permittivity and the bonds.", "properties": {}}, "caveats": ["By our own rule, a cell is partly crystallised if its cations' strongest Bragg peak is over half a perfect crystal's. Glassy ones have 0.15 to 0.4 of it, and some lie between.", "The hybrid's gaps of these glasses can miss those of real films by about 2 eV either way. Silica's is 9.9 eV against a measured 8.9 (Afanas'ev and Stesmans, 2000)."], "quench_ps": 14.1, "partly_crystallised": false, "density_g_cm3": 4.023, "optical_permittivity_zz": 3.113, "gap_ev": {"r2scan": 3.767, "hse06": 4.719, "dielectric_dependent_pbe0": 6.126, "dielectric_dependent_pbe0_with_vibrations": 6.011}, "cations": {"Hf": {"anions_around": 6.167, "median_bond_angstrom": 2.101}, "Mg": {"anions_around": 4.796, "median_bond_angstrom": 2.044}}, "largest_force_left_ev_angstrom": 0.012, "structure_from_learned_potential": {"lattice_angstrom": [[11.247, 0.0, 0.0], [0.0, 11.247, 0.0], [0.0, 0.0, 11.247]], "sites_fractional": [["Mg", 0.7414, 0.2452, 0.9599], ["Mg", 0.0852, 0.6094, 0.1554], ["Mg", 0.3178, 0.7194, 0.3177], ["O", 0.8755, 0.8206, 0.8248], ["O", 0.0589, 0.9768, 0.6044], ["O", 0.0245, 0.439, 0.1942], ["Hf", 0.9314, 0.3178, 0.4934], ["O", 0.9542, 0.0857, 0.2353], ["O", 0.4792, 0.9136, 0.3715], ["O", 0.4179, 0.1825, 0.3778], ["Mg", 0.3306, 0.6581, 0.6299], ["Mg", 0.4422, 0.949, 0.994], ["O", 0.917, 0.6585, 0.2564], ["O", 0.9961, 0.6262, 0.7407], ["Mg", 0.2916, 0.8282, 0.8182], ["Mg", 0.7386, 0.8172, 0.67], ["Mg", 0.6195, 0.9527, 0.2698], ["O", 0.3447, 0.8438, 0.643], ["Mg", 0.9148, 0.4118, 0.0457], ["O", 0.2108, 0.5263, 0.0377], ["Mg", 0.2039, 0.89, 0.5441], ["Mg", 0.375, 0.4582, 0.469], ["O", 0.3998, 0.3216, 0.7857], ["Mg", 0.5732, 0.6383, 0.5758], ["O", 0.6003, 0.2785, 0.0697], ["O", 0.4291, 0.079, 0.1555], ["O", 0.4345, 0.774, 0.9325], ["O", 0.6209, 0.8036, 0.5476], ["Mg", 0.5976, 0.0994, 0.0766], ["O", 0.3282, 0.2626, 0.0089], ["O", 0.7966, 0.3993, 0.591], ["Mg", 0.1981, 0.363, 0.9952], ["O", 0.1217, 0.7378, 0.5619], ["Mg", 0.6636, 0.4057, 0.4521], ["O", 0.9624, 0.0919, 0.8273], ["Mg", 0.8375, 0.6414, 0.8405], ["O", 0.1996, 0.1469, 0.2382], ["O", 0.4944, 0.0964, 0.9102], ["O", 0.1896, 0.1557, 0.7803], ["O", 0.4257, 0.648, 0.2058], ["O", 0.8799, 0.7526, 0.5352], ["Mg", 0.187, 0.8768, 0.0832], ["Mg", 0.7577, 0.3292, 0.7411], ["O", 0.5819, 0.9085, 0.0965], ["Mg", 0.5279, 0.7359, 0.0982], ["Mg", 0.4801, 0.325, 0.9509], ["Mg", 0.8238, 0.5789, 0.5738], ["Mg", 0.4498, 0.2167, 0.5465], ["O", 0.6614, 0.7069, 0.235], ["Hf", 0.1099, 0.5978, 0.8956], ["Hf", 0.0306, 0.2607, 0.8308], ["Mg", 0.6351, 0.4931, 0.9944], ["O", 0.8493, 0.26, 0.1084], ["O", 0.275, 0.9823, 0.9628], ["Mg", 0.1078, 0.0164, 0.3102], ["Mg", 0.5189, 0.43, 0.7264], ["O", 0.0737, 0.2952, 0.3869], ["O", 0.1348, 0.4156, 0.832], ["Hf", 0.3592, 0.0233, 0.3123], ["O", 0.8466, 0.8325, 0.0813], ["O", 0.7719, 0.9192, 0.3476], ["Mg", 0.5803, 0.7263, 0.8244], ["Mg", 0.1753, 0.132, 0.5994], ["O", 0.6374, 0.386, 0.8526], ["O", 0.2488, 0.6535, 0.804], ["O", 0.7298, 0.1557, 0.7361], ["Mg", 0.8892, 0.4913, 0.3005], ["Mg", 0.0924, 0.5695, 0.6012], ["O", 0.8129, 0.3392, 0.351], ["Mg", 0.7249, 0.7559, 0.4083], ["Mg", 0.039, 0.2513, 0.2097], ["O", 0.2483, 0.5042, 0.5894], ["O", 0.4787, 0.6051, 0.7324], ["O", 0.0466, 0.9752, 0.0377], ["Mg", 0.1203, 0.0193, 0.8785], ["Mg", 0.7113, 0.8875, 0.9833], ["O", 0.2992, 0.4112, 0.3112], ["Mg", 0.2731, 0.1252, 0.0867], ["O", 0.6488, 0.896, 0.8115], ["Mg", 0.9364, 0.0956, 0.6472], ["Mg", 0.3567, 0.498, 0.1557], ["O", 0.1103, 0.7315, 0.026], ["Mg", 0.8968, 0.9308, 0.4718], ["Mg", 0.5068, 0.2447, 0.2453], ["Mg", 0.8073, 0.0106, 0.816], ["O", 0.0169, 0.881, 0.3567], ["Mg", 0.9802, 0.8333, 0.9662], ["O", 0.6921, 0.5817, 0.4494], ["Mg", 0.3849, 0.6023, 0.8988], ["Hf", 0.7945, 0.6664, 0.127], ["O", 0.7643, 0.4871, 0.1232], ["Mg", 0.9267, 0.1053, 0.0538], ["O", 0.4631, 0.4948, 0.0075], ["Mg", 0.2512, 0.2502, 0.378], ["O", 0.1146, 0.8567, 0.8117], ["O", 0.255, 0.8878, 0.2418], ["O", 0.5354, 0.0696, 0.6017], ["O", 0.522, 0.3818, 0.5567], ["Mg", 0.4848, 0.9058, 0.5485], ["Mg", 0.5522, 0.5854, 0.317], ["O", 0.2316, 0.0329, 0.4504], ["Mg", 0.58, 0.0586, 0.7718], ["O", 0.6755, 0.6733, 0.9742], ["O", 0.2805, 0.2607, 0.5565], ["O", 0.8542, 0.1436, 0.4882], ["O", 0.8283, 0.9608, 0.637], ["Mg", 0.7083, 0.084, 0.5737], ["O", 0.721, 0.6443, 0.7117], ["O", 0.6514, 0.1306, 0.2524], ["O", 0.9807, 0.5075, 0.4706], ["Hf", 0.9993, 0.8158, 0.6831], ["O", 0.0693, 0.245, 0.0103], ["O", 0.0167, 0.2511, 0.6416], ["Mg", 0.8111, 0.1453, 0.3122], ["Mg", 0.027, 0.7143, 0.3987], ["Mg", 0.3443, 0.1695, 0.8561], ["O", 0.9338, 0.5852, 0.9802], ["O", 0.1618, 0.6364, 0.3118], ["Mg", 0.7112, 0.3356, 0.1967], ["Mg", 0.9048, 0.9114, 0.2269], ["Mg", 0.1353, 0.4645, 0.3443], ["Mg", 0.2581, 0.3647, 0.6947], ["O", 0.7592, 0.0631, 0.9811], ["O", 0.8761, 0.3384, 0.8726], ["O", 0.4284, 0.6297, 0.4617], ["O", 0.5734, 0.4051, 0.2957]]}, "structure_after_r2scan": {"lattice_angstrom": [[11.459, 0.102, -0.044], [0.102, 11.271, -0.181], [-0.044, -0.181, 10.996]], "sites_fractional": [["Mg", 0.7401, 0.2386, 0.9483], ["Mg", 0.0765, 0.6074, 0.1534], ["Mg", 0.3115, 0.7174, 0.3111], ["O", 0.8767, 0.8198, 0.822], ["O", 0.0497, 0.9729, 0.5995], ["O", 0.0225, 0.4362, 0.1912], ["Hf", 0.9329, 0.3179, 0.4928], ["O", 0.9512, 0.0922, 0.2386], ["O", 0.4818, 0.9199, 0.3723], ["O", 0.4144, 0.1831, 0.3825], ["Mg", 0.3379, 0.6573, 0.6268], ["Mg", 0.4378, 0.9501, 0.0023], ["O", 0.9151, 0.6556, 0.2588], ["O", 0.0013, 0.625, 0.7393], ["Mg", 0.2902, 0.8301, 0.8218], ["Mg", 0.7416, 0.8173, 0.6699], ["Mg", 0.6192, 0.9597, 0.2744], ["O", 0.3442, 0.8429, 0.643], ["Mg", 0.9095, 0.4122, 0.0422], ["O", 0.2094, 0.5269, 0.0422], ["Mg", 0.2021, 0.8891, 0.5472], ["Mg", 0.3831, 0.458, 0.4608], ["O", 0.4054, 0.3159, 0.7764], ["Mg", 0.5801, 0.6378, 0.5762], ["O", 0.6009, 0.275, 0.0616], ["O", 0.4268, 0.0779, 0.1563], ["O", 0.4364, 0.7764, 0.9353], ["O", 0.621, 0.8024, 0.5482], ["Mg", 0.596, 0.0996, 0.0746], ["O", 0.3282, 0.266, 0.0071], ["O", 0.8005, 0.4024, 0.5901], ["Mg", 0.1944, 0.3626, 0.0044], ["O", 0.1209, 0.7375, 0.5585], ["Mg", 0.6664, 0.4048, 0.4501], ["O", 0.9594, 0.0934, 0.833], ["Mg", 0.8432, 0.64, 0.8377], ["O", 0.1993, 0.1412, 0.239], ["O", 0.4862, 0.0903, 0.9105], ["O", 0.1873, 0.1464, 0.7829], ["O", 0.4275, 0.6479, 0.2043], ["O", 0.8797, 0.7547, 0.5325], ["Mg", 0.1836, 0.8768, 0.0859], ["Mg", 0.7607, 0.3347, 0.7399], ["O", 0.5827, 0.911, 0.099], ["Mg", 0.5297, 0.7404, 0.1036], ["Mg", 0.479, 0.3239, 0.9482], ["Mg", 0.8285, 0.5796, 0.5696], ["Mg", 0.446, 0.218, 0.5577], ["O", 0.6604, 0.7096, 0.2371], ["Hf", 0.1151, 0.5969, 0.895], ["Hf", 0.0342, 0.2597, 0.8318], ["Mg", 0.633, 0.4937, 0.9949], ["O", 0.8473, 0.2608, 0.0976], ["O", 0.2708, 0.9771, 0.9677], ["Mg", 0.1046, 0.0195, 0.3139], ["Mg", 0.5211, 0.4296, 0.7256], ["O", 0.0753, 0.2963, 0.3867], ["O", 0.1384, 0.4116, 0.8326], ["Hf", 0.3569, 0.0228, 0.3145], ["O", 0.8453, 0.8288, 0.0809], ["O", 0.7724, 0.9245, 0.3473], ["Mg", 0.5836, 0.7269, 0.825], ["Mg", 0.1709, 0.1355, 0.5996], ["O", 0.6397, 0.3898, 0.8494], ["O", 0.2517, 0.6523, 0.8058], ["O", 0.726, 0.1605, 0.7513], ["Mg", 0.887, 0.4891, 0.2988], ["Mg", 0.0982, 0.5704, 0.596], ["O", 0.8142, 0.3369, 0.3478], ["Mg", 0.7265, 0.7585, 0.4077], ["Mg", 0.0367, 0.2499, 0.2075], ["O", 0.2541, 0.5058, 0.5838], ["O", 0.4828, 0.6052, 0.7324], ["O", 0.0411, 0.9723, 0.0435], ["Mg", 0.1172, 0.0187, 0.8848], ["Mg", 0.7101, 0.8858, 0.9861], ["O", 0.2984, 0.4084, 0.305], ["Mg", 0.2756, 0.1294, 0.0851], ["O", 0.6503, 0.8937, 0.8124], ["Mg", 0.9337, 0.0953, 0.6493], ["Mg", 0.3575, 0.4985, 0.1516], ["O", 0.1085, 0.7312, 0.0266], ["Mg", 0.8974, 0.9315, 0.4719], ["Mg", 0.5045, 0.2455, 0.2522], ["Mg", 0.8082, 0.0078, 0.8184], ["O", 0.0159, 0.8826, 0.3506], ["Mg", 0.9784, 0.8309, 0.9677], ["O", 0.6964, 0.5801, 0.4456], ["Mg", 0.3908, 0.6079, 0.8977], ["Hf", 0.7933, 0.6665, 0.1278], ["O", 0.763, 0.4874, 0.1248], ["Mg", 0.9232, 0.1057, 0.0501], ["O", 0.4631, 0.4945, 0.0028], ["Mg", 0.2502, 0.2523, 0.3795], ["O", 0.1153, 0.857, 0.8108], ["O", 0.2592, 0.8816, 0.2439], ["O", 0.537, 0.0704, 0.6058], ["O", 0.526, 0.3791, 0.5532], ["Mg", 0.486, 0.9052, 0.5509], ["Mg", 0.5542, 0.5879, 0.317], ["O", 0.2294, 0.0305, 0.4549], ["Mg", 0.5818, 0.055, 0.7775], ["O", 0.6735, 0.6729, 0.9759], ["O", 0.2765, 0.2589, 0.5609], ["O", 0.8491, 0.1488, 0.4938], ["O", 0.8219, 0.9656, 0.6375], ["Mg", 0.7063, 0.0892, 0.5789], ["O", 0.7248, 0.6448, 0.7097], ["O", 0.6496, 0.1362, 0.2546], ["O", 0.9805, 0.5059, 0.4713], ["Hf", 0.0008, 0.8147, 0.6816], ["O", 0.0748, 0.2397, 0.0131], ["O", 0.0186, 0.2457, 0.6401], ["Mg", 0.8073, 0.1465, 0.3157], ["Mg", 0.026, 0.7173, 0.3948], ["Mg", 0.3435, 0.1698, 0.8491], ["O", 0.9355, 0.5857, 0.9831], ["O", 0.1599, 0.6344, 0.3099], ["Mg", 0.7095, 0.3322, 0.1913], ["Mg", 0.9043, 0.9188, 0.2229], ["Mg", 0.1354, 0.4637, 0.3402], ["Mg", 0.2617, 0.3727, 0.6948], ["O", 0.7573, 0.0572, 0.985], ["O", 0.8825, 0.3422, 0.8671], ["O", 0.4345, 0.6269, 0.463], ["O", 0.5717, 0.4061, 0.2937]]}, "run_times": ["r²SCAN and HSE06 on the channel's crystal in our DFT code (8 atoms): 44 s on 16 vCPUs (Intel Xeon).", "melt, quench and vibrations of the glass with PET-MAD, 6 runs (126 atoms): 3,063 to 3,180 s each on 4 vCPUs (AMD EPYC).", "r²SCAN relaxation of the glass in our DFT code, 6 runs (126 atoms): 109 to 370 s each on 16 vCPUs (AMD EPYC, Intel Xeon).", "levels of the glass in our DFT code, once with HSE06 and twice with dielectric-dependent PBE0, 6 runs (126 atoms): 371 to 721 s each on 16 vCPUs (AMD EPYC).", "melt and quench of the insulator on the channel with PET-MAD, 10 runs (257 atoms): 1,273 to 5,210 s each on 16 vCPUs (AMD EPYC).", "r²SCAN relaxation of the stack in our DFT code, 10 runs (257 atoms): 260 to 1,007 s each on 16 vCPUs (AMD EPYC, Intel Xeon)."]}